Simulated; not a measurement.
{"formula": "Y5Co2", "space_group": "C2/c", "property": "plasma frequency and Fermi velocity", "method": {"name": "r²SCAN", "program": "The DFT code and BoltzTraP2 26.3.1", "known_error": "In our tests on 28 metals, its plasma frequencies missed the measured ones by 13% in the median and were mostly too high, most of all in the magnets Fe and FeSn, at 1.7 and 2.6 times the measured."}, "notes": ["BoltzTraP2 interpolated the bands from 1274 irreducible k-points. The sums over the Fermi surface are at 300 K, without spin–orbit coupling. The plasma frequency is Drude's, unscreened. All electrons are taken to have one mean free path λ, which isn't calculated. Correlations that make electrons heavier are left out.", "These are the figures of the magnetic order that is given, and can change much with that order.", "The remaining notes are on the crystal's structure and ground state.", "r²SCAN puts the magnetic metals Cr, Fe and Co too low in energy beside many of their compounds, so one that has been made can seem unstable, most of all where that element is among its competing phases.", "r²SCAN can give a metal moments that are too large, or that the real one lacks, and can choose the wrong order."], "structure": {"cell": {"a": 15.989, "b": 6.416, "c": 6.98, "beta": 96.52}, "sites": [["Y", "4e", 0, 0.0676, 0.25], ["Y", "8f", 0.0943, 0.3907, 0.9122], ["Y", "8f", 0.2156, 0.068, 0.3157], ["Co", "8f", 0.1121, 0.2166, 0.5734]], "relaxed_in": "r²SCAN", "starting_structure": "a calculated one from the Open Quantum Materials Database"}, "values": {"plasma_frequency_eV": 1.25, "rms_fermi_velocity_1e5_m_per_s": 1.28, "resistivity_times_mean_free_path_1e-16_ohm_m2": 44.0, "lowest_plasma_frequency_eV": 1.16, "highest_plasma_frequency_eV": 1.33, "resistivity_times_mean_free_path_along_best_axis_1e-16_ohm_m2": 40.9, "resistivity_times_mean_free_path_along_worst_axis_1e-16_ohm_m2": 47.8}, "ground_state": {"method": "r²SCAN", "program": "dft", "energy_above_hull_meV_per_atom": 34, "magnetic_order": "antiferromagnetic"}, "notes_on_the_results": {"notes": ["The plasma frequency is 1.33 eV at 9° from a, 1.24 along b and 1.16 at 9° from the normal to the ab plane, with a root mean square of 1.25. On their own k-mesh, these sums have 0.93 states per eV and atom at the Fermi level.", "The resistivity times λ is 40.9 × 10⁻¹⁶ Ω m² at 13° from a, 43.7 along b and 47.8 at 13° from the normal to the ab plane, with a harmonic mean of 44.0."]}, "run_times": {"this_property": ["r²SCAN single point with band energies, 9 runs (14 atoms, 240 k-points, spin-polarised): from 1.8 min (bands at 65 k-points) to 4.6 min (bands at 425 k-points) on 16 vCPUs, summing to 28 min.", "BoltzTraP2, band interpolation and Boltzmann transport, 4 runs (14 atoms): from 3 s (18 bands, 65 irreducible k-points) to 11 s (20 bands, 1,274 irreducible k-points) on 4 vCPUs (Intel Xeon), summing to 22 s.", "Together these used 7.6 vCPU-hours."]}}